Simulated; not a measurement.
{"formula": "Ca2Pd5Cu2Ge", "space_group": "P4/mbm", "property": "orbital make-up of the electronic states", "method": {"name": "r²SCAN, with Löwdin's projections of the states", "program": "our DFT code", "known_error": "In our tests on 61 crystals, our DFT code and VASP agreed within 0.05 eV on a centre and 1 point on a share nine times in ten, but another choice of orbitals often changes a share by 10 to 60% of itself, and typically moves a centre by 0.1 eV, or by 0.3 for an early metal's d and 0.7 for a metal's p."}, "notes": ["Our DFT code projects the states on free atoms' orbitals, made orthogonal by Löwdin's method, and our own script averages over energy, so counts and shares are approximate.", "A shell's centre is the mean energy of the middle 80% of its filled states, over all its element's atoms, and its marks are the means around their 10% and 90% points. Its count includes its share of the bonds, so a formally empty shell has one too.", "Energies are from the Fermi level, and states are counted down to −12 eV, or −17 for Ge 4s and Ge 4p. A shell may have gaps between its marks, so its centre is a mean and needn't be a level. Weight in a distant band can pull a mark far out, and the centre too.", "Densities of states are of both spins, and are converged to about 5%, except beside narrow peaks and in dips. Those at the Fermi level are averaged over about 0.1 eV, so beside a steep edge they take in its tail.", "The rest of the states lies in shells that aren't named, such as most elements' outer s, or in no orbital, as between the atoms. Most metals' empty p shells aren't projected on, so their neighbours' counts and shares take in part of that weight.", "The empty d shell of Ca is projected on for the shares, and not for the counts.", "The d shell of Ca is wide enough to take in part of the neighbours' states, so its weight at the Fermi level can be too high."], "values": {"filled_shells": {"Pd 4d": {"electrons_per_atom": 9.5, "centre_eV": -2.87, "lower_mark_eV": -4.4, "upper_mark_eV": -1.3}, "Cu 3d": {"electrons_per_atom": 9.8, "centre_eV": -2.69, "lower_mark_eV": -4.1, "upper_mark_eV": -1.4}, "Ge 4s": {"electrons_per_atom": 1.5, "centre_eV": -8.59, "lower_mark_eV": -9.8, "upper_mark_eV": -2.4}, "Ge 4p": {"electrons_per_atom": 2.9, "centre_eV": -3.13, "lower_mark_eV": -5.3, "upper_mark_eV": -0.3}}, "states_at_the_fermi_level_per_eV_per_atom": 0.34, "mean_states_per_eV_per_atom_in_ranges_from_the_fermi_level": {"−1.5 to 0 eV": 0.72, "−0.3 to 0 eV": 0.38, "0 to 0.3 eV": 0.29, "0 to 1.5 eV": 0.26}, "shares_at_the_fermi_level_percent": {"Pd 4d": 35, "Ge 4p": 23, "Ca 3d": 10, "Cu 3d": 4, "Ge 4s": 2, "the rest": 25}, "states_at_the_fermi_level_per_eV_per_atom_of_its_element": {"Ca 3d": 0.17, "Pd 4d": 0.24, "Cu 3d": 0.075, "Ge 4s": 0.076, "Ge 4p": 0.79}}, "structure": {"cell": {"a": 9.476, "c": 3.698}, "sites": [["Ca", "4g", 0.1732, 0.6732, 0], ["Pd", "2c", 0, 0.5, 0.5], ["Pd", "8j", 0.0638, 0.2007, 0.5], ["Cu", "4g", 0.373, 0.873, 0], ["Ge", "2a", 0, 0, 0]], "relaxed_in": "r²SCAN", "starting_structure": "a calculated one from the Alexandria database"}, "ground_state": {"method": "r²SCAN", "program": "our DFT code", "energy_above_hull_meV_per_atom": 67, "magnetic_order": "none"}, "notes_on_the_results": {"notes": ["Within 1.5 eV of the Fermi level the density of states, per eV and atom and averaged over about 0.1 eV, is highest (2.04) at the lower end of that range. Within 1.5 eV of the Fermi level it is lowest (0.17) at +1.05 eV."]}, "run_times": {"this_property": ["Our DFT code, r²SCAN single point with density of states, 2 runs (20 atoms, 160 k-points, 882-point k-mesh for the density of states): 87 s to 1.7 min each on 16 vCPUs (Intel Xeon).", "Of these, the runs added for the analysis of the shells (methods run: r²SCAN) used 23 vCPU-minutes.", "Of these, the runs added for the analysis of the Fermi level (methods run: r²SCAN) used 28 vCPU-minutes.", "A calculation may also rest on runs that weren't added for it."]}}